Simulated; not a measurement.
{"formula": "InAl3P4", "space_group": "P-43m", "property": "point defect", "of": {"defect": "Al on In's site"}, "method": {"name": "HSE06 supercell at one k-point, with the atoms relaxed from where r²SCAN left them after a search in PBEsol, and corrected for its size, with r²SCAN's changes of energy in a larger supercell of 96 atoms", "program": "VASP 6.6.1, with our DFT code for the band gap and the permittivities, and pydefect 0.10.1 for the correction", "known_error": "This sort of defect wasn't checked systematically, but donors' levels deeper than 0.1 eV were 0.3 eV from measured ones on average, and anion vacancies' 0.5 eV; those tests had no larger supercell and no relaxation in the hybrid."}, "notes": ["An electron that might trap itself beside it wasn't sought. Only the nearest neighbours are listed, so longer bonds may be left out.", "The remaining notes are on the crystal's structure and ground state.", "The gap in r²SCAN is typically 20 to 30% too narrow, by our tests."], "caution": "Some of these results are doubtful; see the notes after them.", "structure": {"cell": {"a": 5.58}, "sites": [["In", "1a", 0, 0, 0], ["Al", "3c", 0, 0.5, 0.5], ["P", "4e", 0.261, 0.261, 0.261]], "relaxed_in": "r²SCAN", "starting_structure": "an ordered model of a disordered alloy, made by putting other elements into a structure from the Materials Project or the Crystallography Open Database and relaxing it with the learned potential PET-OMat"}, "values": {"host_band_gap_eV": 2.41, "stable_charges": [0], "transition_levels": []}, "ground_state": {"method": "r²SCAN", "program": "our DFT code", "energy_above_hull_meV_per_atom": 12, "magnetic_order": "none"}, "notes_on_the_results": {"notes": ["Charges from +2 to −2 were calculated, in a supercell of 48 atoms whose images lie 9.7 Å apart. There, at one mean-value k-point, away from Γ, VASP relaxed 14 defect structures with PBEsol, and then, with r²SCAN, the best at each charge that the defect held. A relaxation stops, often at its first step in the second functional, once it is predicted to gain under 4 meV more in the first or 8 meV in the second, and that gain is counted. One that runs out of steps may have up to 50 meV left. The size correction (after Kumagai and Oba) uses a static permittivity of 10.2.", "VASP then relaxed the perfect cell and two of the defect's structures in HSE06, on the same lattice. The perfect cell's atoms moved by up to 0.01 Å, which gained 0.00 eV, and the defect's structures were given the same moves beforehand. The valence-band top is the perfect cell's highest level, moved by r²SCAN's step from its k-point to the true top, and the gap of 2.4 eV is HSE06's by our DFT code.", "With r²SCAN, VASP also relaxed the states that are stable or nearly so in a larger supercell, of 96 atoms whose images lie 13.7 Å apart, and corrected them likewise. That changed their energies by +0.01 eV at 0. HSE06 wasn't run in that cell, and its energies at those charges are given the same changes.", "The defect is neutral at every Fermi level, with no level found in the gap. No positive state was found to be stable in the gap. No negative state was found to be stable in the gap.", "Counting from the valence-band top, the study from r²SCAN's energies, in the same gap, has no level in the gap.", "At a charge of 0, it has 4 P at 2.38 Å, where In had 4 P at 2.52 Å.", "The defect's own relaxation in HSE06 gained 0.00 eV at +2 and 0.01 eV at 0.", "HSE06 often makes so wide a gap too narrow, by a few tenths of an eV or, in the widest, by over 2 eV, so levels may lie further from one edge or both than is given, and one just inside the true gap may be missed."]}, "run_times": {"this_property": ["Our DFT code, r²SCAN single point (8 atoms, 54 k-points): 6 s on 4 vCPUs (AMD EPYC).", "Our DFT code, HSE06 single point (8 atoms, 54 k-points): 10 s on 16 vCPUs (AMD EPYC).", "Our DFT code, r²SCAN single point with band energies (8 atoms, 108 k-points, bands at 4 k-points): 5 s on 4 vCPUs (AMD EPYC).", "Our DFT code, r²SCAN DFPT Γ-point phonons, permittivity and Born charges with their ground state (8 atoms, 5×5×5 k-mesh, 5×5×5 k-mesh for the density and further k-points of its own for the field's response): 13 s on 16 vCPUs (AMD EPYC).", "pydefect, finite-size charge corrections, 14 runs: 2 to 3 s each on 4 vCPUs, summing to 33 s.", "Its runs, timed or not, include those on the perfect crystal, and the semilocal search for the defect's structures."]}}